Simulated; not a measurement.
{"formula": "Ta4WMo5", "space_group": "P4/mmm", "property": "orbital make-up of the electronic states", "method": {"name": "r²SCAN, with Löwdin's projections of the states", "program": "our DFT code", "known_error": "In our tests on 61 crystals, our DFT code and VASP agreed within 0.05 eV on a centre and 1 point on a share nine times in ten, but another choice of orbitals often changes a share by 10 to 60% of itself, and typically moves a centre by 0.1 eV, or by 0.3 for an early metal's d and 0.7 for a metal's p."}, "notes": ["Our DFT code projects the states on free atoms' orbitals, made orthogonal by Löwdin's method, and our own script averages over energy, so counts and shares are approximate.", "A shell's centre is the mean energy of the middle 80% of its filled states, over all its element's atoms, and its marks are the means around their 10% and 90% points. Its count includes its share of the bonds, so a formally empty shell has one too.", "Energies are from the Fermi level, and states are counted down to −17 eV. A shell may have gaps between its marks, so its centre is a mean and needn't be a level. Weight in a distant band can pull a mark far out, and the centre too.", "Densities of states are of both spins, and are converged to about 5%, except beside narrow peaks and in dips. Those at the Fermi level are averaged over about 0.1 eV, so beside a steep edge they take in its tail.", "The rest of the states lies in shells that aren't named, such as most elements' outer s, or in no orbital, as between the atoms. Most metals' empty p shells aren't projected on, so their neighbours' counts and shares take in part of that weight.", "These states are calculated without spin–orbit coupling, which would split Ta 5d and W 5d."], "values": {"filled_shells": {"Ta 5d": {"electrons_per_atom": 3.9, "centre_eV": -2.14, "lower_mark_eV": -4.1, "upper_mark_eV": -0.6}, "W 5d": {"electrons_per_atom": 4.8, "centre_eV": -2.67, "lower_mark_eV": -4.5, "upper_mark_eV": -0.9}, "Mo 4d": {"electrons_per_atom": 5.3, "centre_eV": -2.17, "lower_mark_eV": -4.2, "upper_mark_eV": -0.6}}, "states_at_the_fermi_level_per_eV_per_atom": 0.47, "mean_states_per_eV_per_atom_in_ranges_from_the_fermi_level": {"−1.5 to 0 eV": 1.19, "−0.3 to 0 eV": 0.62, "0 to 0.3 eV": 0.48, "0 to 1.5 eV": 0.43}, "shares_at_the_fermi_level_percent": {"Mo 4d": 50, "Ta 5d": 25, "W 5d": 5, "the rest": 20}, "states_at_the_fermi_level_per_eV_per_atom_of_its_element": {"Ta 5d": 0.3, "W 5d": 0.21, "Mo 4d": 0.46}}, "structure": {"cell": {"a": 3.203, "c": 16.044}, "sites": [["Ta", "2g", 0, 0, 0.1987], ["Ta", "2g", 0, 0, 0.3994], ["W", "1a", 0, 0, 0], ["Mo", "1d", 0.5, 0.5, 0.5], ["Mo", "2h", 0.5, 0.5, 0.0966], ["Mo", "2h", 0.5, 0.5, 0.2983]], "relaxed_in": "r²SCAN", "starting_structure": "a calculated one from the Alexandria database"}, "ground_state": {"method": "r²SCAN", "program": "our DFT code", "energy_above_hull_meV_per_atom": 13, "magnetic_order": "none"}, "notes_on_the_results": {"notes": ["Within 1.5 eV of the Fermi level the density of states, per eV and atom and averaged over about 0.1 eV, is highest (1.69) at −0.95 eV. It stays above half of that from −2.78 to −0.33 eV, which reaches beyond those 1.5 eV. Within 1.5 eV of the Fermi level it is lowest (0.28) at +1.05 eV."]}, "run_times": {"this_property": ["Our DFT code, r²SCAN single point with density of states (10 atoms, 363 k-points, 1,600-point k-mesh for the density of states): 17 s on 16 vCPUs (AMD EPYC)."]}}